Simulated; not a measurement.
{"formula": "Sr3US6", "space_group": "R-3c", "property": "Bader charges", "method": {"name": "r²SCAN+rVV10, with Bader's analysis of the density", "program": "our DFT code", "known_error": "In our tests on over 100 crystals, our DFT code's and VASP's mean charges of an element differed by 0.01 e in the median, and by about 0.3 e at most, in perchlorates, where our DFT code's match a calculation with all the electrons."}, "notes": ["A Bader charge is not an oxidation state: in a salt it's usually smaller, and in an alloy it also counts how the atoms share the space.", "Our own script averages the atoms' charges, and gives any maximum of the density on a bond between two like atoms of a non-metal or metalloid to those atoms.", "The values leave out spin–orbit coupling.", "The remaining notes are on the crystal's structure and ground state.", "With spin–orbit coupling a gap in r²SCAN+rVV10 is usually too narrow, so it needn't be nearer the real one than the gap without."], "caution": "The crystal's structure or ground state is in some doubt; see the notes after the results.", "values": {"mean_charges_e": {"Sr": 1.56, "U": 2.15, "S": -1.14}, "mean_basin_volumes_Å3": {"Sr": 19.0, "U": 16.8, "S": 32.4}}, "structure": {"cell": {"a": 11.618, "c": 13.832}, "sites": [["Sr", "18e", 0.3712, 0, 0.25], ["U", "6b", 0, 0, 0], ["S", "36f", 0.0297, 0.1929, 0.3954]], "relaxed_in": "r²SCAN+rVV10", "starting_structure": "a calculated one from the Alexandria database"}, "ground_state": {"method": "r²SCAN+rVV10", "program": "our DFT code", "energy_above_hull_meV_per_atom": 44, "magnetic_order": "none"}, "notes_on_the_results": {"notes": ["The remaining notes are on the crystal's structure and ground state.", "At its size, the gap in r²SCAN+rVV10 is typically 20 to 40% too narrow, by our tests, and can be under half the real one."]}, "run_times": {"this_property": ["Our DFT code, r²SCAN+rVV10 single point with Bader charges (20 atoms, 108 k-points): 26 s on 16 vCPUs (Intel Xeon)."]}}